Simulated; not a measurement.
{"series": "The ions of M(CO)4(NH3), in the gas", "what_changes": "the central atom, M", "about": "These values are gathered from the members' own records, and the series may have further members that aren't given here. A pair of members is compared in the methods that have both. The methods disagree on it if two put it in opposite orders, each by more than any stated margin, and it's otherwise too close to tell if one is within that margin. Signs are counted likewise. A percentage is null where the mean size is within the margin. Agreement between methods doesn't show that they're right.", "quantities": [{"quantity": "the vertical ionisation energy, in eV", "methods_and_checks": ["Single points in PySCF, in a triple-zeta basis with diffuse functions (quadruple zeta for CCSD(T)), on ωB97X-D3(BJ) structures, with a shared spin–orbit shift and, unless the value is vertical, zero-point energy. A member may never have been made. The check that follows covers only the members that are marked as within it. On 24 measured vertical ionisation energies of transition metals' compounds (d⁰ and d¹⁰ halides and oxides, metallocenes and two carbonyls), ωB97M-V is off by a mean of 0.22 eV (2.3%), which passes the limit of 5% that was set beforehand, as do its trends."], "members": [{"member": "Cr(CO)4(NH3)", "note": "The double hybrid lies 0.72 eV outside the other functionals' range for this value. Either side may be wrong, as where one determinant describes a species badly.", "ωB97M-V": 7.12, "PBE0-D3(BJ)": 7.36, "r²SCAN-D4": 7.59, "B2GP-PLYP-D3(BJ)": 8.3}, {"member": "Mo(CO)4(NH3)", "ωB97M-V": 7.38, "PBE0-D3(BJ)": 7.64, "r²SCAN-D4": 7.74, "B2GP-PLYP-D3(BJ)": 7.79}, {"member": "W(CO)4(NH3)", "ωB97M-V": 7.29, "PBE0-D3(BJ)": 7.55, "r²SCAN-D4": 7.62, "B2GP-PLYP-D3(BJ)": 7.65}, {"member": "Fe(CO)4(NH3)", "note": "The double hybrid lies 0.95 eV outside the other functionals' range for this value. Either side may be wrong, as where one determinant describes a species badly.", "ωB97M-V": 7.3, "PBE0-D3(BJ)": 7.49, "r²SCAN-D4": 7.74, "B2GP-PLYP-D3(BJ)": 8.7}, {"member": "Ru(CO)4(NH3)", "ωB97M-V": 7.68, "PBE0-D3(BJ)": 7.81, "r²SCAN-D4": 7.88, "B2GP-PLYP-D3(BJ)": 8.04}], "agreement": {"margin": 0.05, "all methods": {"on_each_member's_sign": {"agree": 5, "disagree": 0}, "on_each_pair's_order": {"agree": 4, "disagree": 6}}, "PBE0-D3(BJ) against ωB97M-V": {"on_each_member's_sign": {"agree": 5, "disagree": 0}, "on_each_pair's_order": {"agree": 9, "disagree": 0, "too_close_to_tell": 1}, "mean_difference": 0.216, "mean_absolute_difference_as_percent_of_the_mean_size": 2.9, "mean_absolute_difference_in_changes_between_members_as_percent_of_their_mean_size": 27.3}, "r²SCAN-D4 against ωB97M-V": {"on_each_member's_sign": {"agree": 5, "disagree": 0}, "on_each_pair's_order": {"agree": 7, "disagree": 0, "too_close_to_tell": 3}, "mean_difference": 0.36, "mean_absolute_difference_as_percent_of_the_mean_size": 4.9, "mean_absolute_difference_in_changes_between_members_as_percent_of_their_mean_size": 53.7}, "B2GP-PLYP-D3(BJ) against ωB97M-V": {"on_each_member's_sign": {"agree": 5, "disagree": 0}, "on_each_pair's_order": {"agree": 4, "disagree": 5, "too_close_to_tell": 1}, "mean_difference": 0.742, "mean_absolute_difference_as_percent_of_the_mean_size": 10.1, "mean_absolute_difference_in_changes_between_members_as_percent_of_their_mean_size": 239.7}}}, {"quantity": "the adiabatic ionisation energy, in eV", "methods_and_checks": ["Single points in PySCF, in a triple-zeta basis with diffuse functions (quadruple zeta for CCSD(T)), on ωB97X-D3(BJ) structures, with a shared spin–orbit shift and, unless the value is vertical, zero-point energy. A member may never have been made. Each ion has the lowest form that any start reached. Other isomers weren't searched for, and may lie lower. The check that follows covers only the members that are marked as within it. On 23 measured adiabatic ionisation energies of transition metals' compounds (small oxides, carbonyls, Cp compounds and three monofluorides), ωB97M-V is off by a mean of 0.22 eV (2.9%), which passes the limit of 5% that was set beforehand, as do its trends."], "members": [{"member": "Cr(CO)4(NH3)", "note": "The methods disagree on the spin of Cr(CO)4(NH3)⁺: the doublet is lower in B2GP-PLYP-D3(BJ), by up to 0.24 eV. The relaxed Cr(CO)4(NH3)⁺ is taken as the quartet in every method. ωB97M-V lies 0.43 eV outside the other functionals' range for this value, so the main value is unsure. In smaller compounds of transition metals where it did so, CCSD(T) usually lay towards the others. Its own record has more doubts.", "ωB97M-V": 6.4, "PBE0-D3(BJ)": 6.83, "r²SCAN-D4": 7.41, "B2GP-PLYP-D3(BJ)": 8.35}, {"member": "Mo(CO)4(NH3)", "note": "ωB97M-V lies 0.38 eV outside the other functionals' range for this value, so the main value is unsure. In smaller compounds of transition metals where it did so, CCSD(T) usually lay towards the others.", "ωB97M-V": 7.04, "PBE0-D3(BJ)": 7.42, "r²SCAN-D4": 7.58, "B2GP-PLYP-D3(BJ)": 7.59}, {"member": "W(CO)4(NH3)", "note": "ωB97M-V lies 0.35 eV outside the other functionals' range for this value, so the main value is unsure. In smaller compounds of transition metals where it did so, CCSD(T) usually lay towards the others.", "ωB97M-V": 7.06, "PBE0-D3(BJ)": 7.41, "r²SCAN-D4": 7.54, "B2GP-PLYP-D3(BJ)": 7.52}, {"member": "Fe(CO)4(NH3)", "note": "ωB97M-V lies 0.30 eV outside the other functionals' range for this value, so the main value is unsure. In smaller compounds of transition metals where it did so, CCSD(T) usually lay towards the others. The double hybrid lies 0.95 eV outside the other functionals' range for this value. Either side may be wrong, as where one determinant describes a species badly.", "ωB97M-V": 6.4, "PBE0-D3(BJ)": 6.7, "r²SCAN-D4": 7.15, "B2GP-PLYP-D3(BJ)": 8.11}, {"member": "Ru(CO)4(NH3)", "ωB97M-V": 6.65, "PBE0-D3(BJ)": 6.84, "r²SCAN-D4": 7.0, "B2GP-PLYP-D3(BJ)": 7.09}], "agreement": {"margin": 0.05, "all methods": {"on_each_member's_sign": {"agree": 5, "disagree": 0}, "on_each_pair's_order": {"agree": 2, "disagree": 6, "too_close_to_tell": 2}}, "PBE0-D3(BJ) against ωB97M-V": {"on_each_member's_sign": {"agree": 5, "disagree": 0}, "on_each_pair's_order": {"agree": 7, "disagree": 0, "too_close_to_tell": 3}, "mean_difference": 0.33, "mean_absolute_difference_as_percent_of_the_mean_size": 4.9, "mean_absolute_difference_in_changes_between_members_as_percent_of_their_mean_size": 28.6}, "r²SCAN-D4 against ωB97M-V": {"on_each_member's_sign": {"agree": 5, "disagree": 0}, "on_each_pair's_order": {"agree": 6, "disagree": 2, "too_close_to_tell": 2}, "mean_difference": 0.626, "mean_absolute_difference_as_percent_of_the_mean_size": 9.3, "mean_absolute_difference_in_changes_between_members_as_percent_of_their_mean_size": 81.1}, "B2GP-PLYP-D3(BJ) against ωB97M-V": {"on_each_member's_sign": {"agree": 5, "disagree": 0}, "on_each_pair's_order": {"agree": 2, "disagree": 6, "too_close_to_tell": 2}, "mean_difference": 1.02, "mean_absolute_difference_as_percent_of_the_mean_size": 15.2, "mean_absolute_difference_in_changes_between_members_as_percent_of_their_mean_size": 217.9}}}, {"quantity": "the adiabatic electron affinity, in eV", "methods_and_checks": ["Single points in PySCF, in a triple-zeta basis with diffuse functions (quadruple zeta for CCSD(T)), on ωB97X-D3(BJ) structures, with a shared spin–orbit shift and, unless the value is vertical, zero-point energy. A member may never have been made. Each ion has the lowest form that any start reached. Other isomers weren't searched for, and may lie lower. The check that follows covers only the members that are marked as within it. On 36 measured adiabatic electron affinities of transition metals' compounds (mostly oxides and carbonyls, with only two halides), ωB97M-V is off by a mean of 0.20 eV (9.8%), which passes the limit of 12% that was set beforehand, as do its trends."], "members": [{"member": "Cr(CO)4(NH3)", "ωB97M-V": 0.93, "PBE0-D3(BJ)": 1.21, "r²SCAN-D4": 1.4, "B2GP-PLYP-D3(BJ)": 1.18}, {"member": "Mo(CO)4(NH3)", "ωB97M-V": 0.95, "PBE0-D3(BJ)": 1.14, "r²SCAN-D4": 1.27, "B2GP-PLYP-D3(BJ)": 1.11}, {"member": "W(CO)4(NH3)", "ωB97M-V": 1.16, "PBE0-D3(BJ)": 1.32, "r²SCAN-D4": 1.45, "B2GP-PLYP-D3(BJ)": 1.23}, {"member": "Fe(CO)4(NH3)", "note": "Fe(CO)4(NH3)⁻ has 1 stretched or broken Fe–N bond (3.99 Å). Without the long bond, its pieces are C4FeO4 (Hirshfeld charge -0.97) and NH3 (Hirshfeld charge -0.03). So this value isn't comparable with an intact ion's. The double hybrid lies 1.32 eV outside the other functionals' range for this value. Either side may be wrong, as where one determinant describes a species badly. In B2GP-PLYP-D3(BJ) the vertical affinity is above the adiabatic one, by up to 0.44 eV in electronic energy, which a method's own lowest structures and states couldn't give. These are single points on ωB97X-D3(BJ)'s, so at least one of the two values is poor there. Its own record has more doubts.", "ωB97M-V": 1.25, "PBE0-D3(BJ)": 1.48, "r²SCAN-D4": 1.67, "B2GP-PLYP-D3(BJ)": -0.07}, {"member": "Ru(CO)4(NH3)", "note": "Ru(CO)4(NH3)⁻ has 1 stretched or broken Ru–N bond (4.04 Å). Without the long bond, its pieces are C4O4Ru (Hirshfeld charge -0.97) and NH3 (Hirshfeld charge -0.03). So this value isn't comparable with an intact ion's.", "ωB97M-V": 1.01, "PBE0-D3(BJ)": 1.22, "r²SCAN-D4": 1.37, "B2GP-PLYP-D3(BJ)": 1.25}], "agreement": {"margin": 0.05, "all methods": {"on_each_member's_sign": {"agree": 4, "disagree": 1}, "on_each_pair's_order": {"agree": 2, "disagree": 4, "too_close_to_tell": 4}}, "PBE0-D3(BJ) against ωB97M-V": {"on_each_member's_sign": {"agree": 5, "disagree": 0}, "on_each_pair's_order": {"agree": 8, "disagree": 0, "too_close_to_tell": 2}, "mean_difference": 0.214, "mean_absolute_difference_as_percent_of_the_mean_size": 20.2, "mean_absolute_difference_in_changes_between_members_as_percent_of_their_mean_size": 32.9}, "r²SCAN-D4 against ωB97M-V": {"on_each_member's_sign": {"agree": 5, "disagree": 0}, "on_each_pair's_order": {"agree": 7, "disagree": 0, "too_close_to_tell": 3}, "mean_difference": 0.372, "mean_absolute_difference_as_percent_of_the_mean_size": 35.1, "mean_absolute_difference_in_changes_between_members_as_percent_of_their_mean_size": 54.1}, "B2GP-PLYP-D3(BJ) against ωB97M-V": {"on_each_member's_sign": {"agree": 4, "disagree": 1}, "on_each_pair's_order": {"agree": 3, "disagree": 4, "too_close_to_tell": 3}, "mean_difference": -0.12, "mean_absolute_difference_as_percent_of_the_mean_size": 38.5, "mean_absolute_difference_in_changes_between_members_as_percent_of_their_mean_size": 389.4}}}, {"quantity": "the peak of the total cross section for ionisation by electrons, in Å²", "methods_and_checks": ["The binary-encounter-Bethe (BEB) model, on PySCF's Hartree–Fock orbitals with its threshold moved to DFT's ionisation energy, or on G₀W₀'s levels from ωB97X-D3(BJ). Both have core potentials beyond Ne. On 1 measured peak cross section of a transition metal's compound, BEB on Hartree–Fock's levels is off by 0.30 Å² (2.0%), but that is too few to judge."], "members": [{"member": "Cr(CO)4(NH3)", "BEB on Hartree–Fock's levels": 17.3, "BEB on G₀W₀'s levels": 20.7}, {"member": "Mo(CO)4(NH3)", "BEB on Hartree–Fock's levels": 19.6, "BEB on G₀W₀'s levels": 22.7}, {"member": "W(CO)4(NH3)", "BEB on Hartree–Fock's levels": 19.5, "BEB on G₀W₀'s levels": 22.9}, {"member": "Fe(CO)4(NH3)", "BEB on Hartree–Fock's levels": 16.6, "BEB on G₀W₀'s levels": 19.9}, {"member": "Ru(CO)4(NH3)", "BEB on Hartree–Fock's levels": 18.7, "BEB on G₀W₀'s levels": 22.0}], "agreement": {"BEB on G₀W₀'s levels against BEB on Hartree–Fock's levels": {"on_each_member's_sign": {"agree": 5, "disagree": 0}, "on_each_pair's_order": {"agree": 9, "disagree": 1}, "mean_difference": 3.3, "mean_absolute_difference_as_percent_of_the_mean_size": 18.0, "mean_absolute_difference_in_changes_between_members_as_percent_of_their_mean_size": 8.5}}}, {"quantity": "the mean static electronic polarisability, in Å³", "methods_and_checks": ["ωB97M-V without its VV10 term, in PySCF, with all electrons in x2c-TZVPPall and diffuse functions. The polarisability is the electronic part alone, from the dipole in small static fields. The check that follows covers only the members that are marked as within it. On 16 measured polarisabilities (of hydrides, halides, three metallocenes and OsO4), ωB97M-V is off by a mean of 0.31 Å³ (3.6%), which passes the limit of 6% that was set beforehand, as do its trends."], "members": [{"member": "Cr(CO)4(NH3)", "ωB97M-V": 16.1}, {"member": "Mo(CO)4(NH3)", "ωB97M-V": 17.9}, {"member": "W(CO)4(NH3)", "ωB97M-V": 18.7}, {"member": "Fe(CO)4(NH3)", "ωB97M-V": 15.3}, {"member": "Ru(CO)4(NH3)", "ωB97M-V": 16.6}]}]}